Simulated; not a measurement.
{"formula": "ScAuZn4", "space_group": "P6/mmm", "property": "relaxed structure and formation energy", "method": {"name": "r²SCAN", "program": "dft", "known_error": "On alloys and other crystals with few anions or none in our tests, it missed measured formation enthalpies by 0.05 eV per atom and volumes by 1.5% on average. Its competing phases and elements may have used any of our builds. Put on one zero, their energies agreed within 0.13 meV per atom in nine of ten, but about one magnetic run in fifty ended in another state."}, "notes": ["A learned potential took the relaxation's first steps, and DFT finished it. No distortion of lower symmetry was looked for, except any that an order of spins or orbitals brings, so the crystal may be unstable against one.", "The values with spin–orbit coupling rest on a further run, with no atom moved. All the others leave it out.", "The hull is built from a list of measured and predicted phases of these elements, in the same method. Most of those were relaxed by a learned potential and then loosely by DFT, which in a few left the potential's cell as it was.", "In our tests the cohesive energies of 22 transition metals missed by 0.4 eV per atom on average, and a compound carries its elements' errors in proportion.", "The states at the Fermi level are averaged over about 0.1 eV.", "The formation energy is relative to hcp Sc (ferromagnetic in r²SCAN, unlike the real metal; the moments lower that metal by about 40 meV per Sc atom), fcc Au and hcp Zn.", "Our list of phases has no other structure of this formula, so none was compared."], "structure": {"cell": {"a": 4.348, "c": 5.805}, "sites": [["Sc", "1a", 0, 0, 0], ["Au", "1b", 0, 0, 0.5], ["Zn", "4h", "1/3", "2/3", 0.255]], "relaxed_in": "r²SCAN", "before_relaxation": {"source": "a calculated one from the Alexandria database", "space_group": "P6/mmm", "cell": {"a": 4.426, "c": 5.795}, "sites": [["Sc", "1a", 0, 0, 0], ["Au", "1b", 0, 0, 0.5], ["Zn", "4h", "1/3", "2/3", 0.2513]]}}, "values": {"formation_energy_eV_per_atom": -0.342, "energy_above_hull_meV_per_atom": 40, "cohesive_energy_eV_per_atom": 2.57, "band_gap_eV": 0.0, "states_at_fermi_level_per_eV_per_atom": 0.26, "unenhanced_sommerfeld_coefficient_mJ_per_K2_per_mol_of_atoms": 0.6, "density_g_per_cm3": 8.8, "volume_Å3_per_atom": 15.84, "magnetic_order": "none", "formation_energy_with_spin_orbit_eV_per_atom": -0.351, "band_gap_with_spin_orbit_eV": 0.0, "states_at_fermi_level_with_spin_orbit_per_eV_per_atom": 0.26, "dimensions_of_bonding": 3, "is_polar": false, "nearest_neighbours_Å": {"Zn–Zn": 2.51, "Au–Zn": 2.89, "Sc–Au": 2.9}, "neighbours": {"Sc": "2 Au at 2.90 Å and 12 Zn at 2.91 Å", "Au": "12 Zn at 2.89 Å and 2 Sc at 2.90 Å", "Zn": "5 Zn (3 at 2.51, 1 at 2.84 and 1 at 2.96 Å), 3 Au at 2.89 Å and 3 Sc at 2.91 Å"}, "lowest_mixture_of_other_formulas": [{"formula": "Sc2Zn17", "space_group": "R-3m", "share_of_atoms": 0.731, "formation_energy_eV_per_atom": -0.212, "structure_is_by_analogy": true}, {"formula": "ScAu2", "space_group": "I4/mmm", "share_of_atoms": 0.231, "formation_energy_eV_per_atom": -0.874, "structure_is_from": "the Materials Project"}, {"formula": "ScAuZn", "space_group": "P-62m", "share_of_atoms": 0.038, "formation_energy_eV_per_atom": -0.669, "structure_is_from": "OQMD"}], "energy_above_that_mixture_meV_per_atom": 40}, "notes_on_the_results": {"notes": ["No lower state came from starting with parallel or opposed spins."]}, "run_times": {"relaxation_and_ground_state": ["The learned potential PET-MAD, first guess at the structure, which DFT may not use (6 atoms): 14 s on 4 vCPUs (AMD EPYC).", "r²SCAN single point, 9 runs: from 5 s (6 atoms, 384 k-points, light settings) to 20 s (12 atoms, 192 k-points, spin-polarised, light settings) on 4 vCPUs (AMD EPYC), summing to 97 s.", "r²SCAN relaxation (6 atoms, 567 k-points, 5 steps): 12 s on 4 vCPUs (AMD EPYC).", "r²SCAN relaxation (6 atoms, 1,296 k-points, 4 steps): 9 s on 16 vCPUs (AMD EPYC).", "r²SCAN single point with band energies (6 atoms, 567 k-points, bands at 201 k-points): 10 s on 4 vCPUs (AMD EPYC).", "r²SCAN single point with density of states (6 atoms, 245 k-points, 1,960-point k-mesh for the density of states): 10 s on 4 vCPUs (AMD EPYC).", "r²SCAN+SOC single point with density of states (6 atoms, 245 k-points, 1,960-point k-mesh for the density of states): 13 s on 16 vCPUs (AMD EPYC).", "Together these used 15 vCPU-minutes."]}}